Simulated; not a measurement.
{"formula": "Fe3Co", "space_group": "Cmme", "property": "magnetic ground state among collinear orders", "method": {"name": "r²SCAN", "program": "dft", "known_error": "On metals of V to Ni other than oxides and halides in our tests, it told rightly whether a magnet has a net moment or is an antiferromagnet in 82 of 96, made strong magnets' net moments 14% too large on average, and gave moments to 13 of 22 that have no magnetic order. Its competing phases and elements may have used any of our builds. Put on one zero, their energies agreed within 0.13 meV per atom in nine of ten, but about one magnetic run in fifty ended in another state."}, "notes": ["The moments are spins alone, and a site's is that within a sphere whose radius is about 0.4 of its atom's shortest bond.", "A label such as Fe1 counts that element's sites, in the structure's order.", "Moments that are too large can reverse the polarisation's sign, as they do in iron.", "r²SCAN puts the magnetic metals Cr, Fe and Co too low in energy beside many of their compounds, so one that has been made can seem unstable, most of all where that element is among its competing phases.", "In our tests r²SCAN made most magnetic metals' net moments too large, a few by over half. A weak moment can be several times too large, and even a large one may not be real."], "caution": "Some of these results are doubtful; see the notes after them.", "values": {"magnetic_order": "ferromagnetic", "kind_of_order_is_decided_in_this_method": true, "net_moment_μB_per_formula_unit": 9.9, "magnetisation_T": 2.5, "site_moments_μB": {"Fe1": 2.79, "Fe2": 2.83, "Fe3": 2.78, "Co": 2.07}, "spin_polarisation_at_fermi_level_percent": -57, "list_of_orders": [{"order": "parallel spins", "energy_meV_per_magnetic_atom": 0}, {"order": "spins opposed in none of the Co–Fe2 pairs at 2.43 Å, none of the Co–Co pairs at 2.44 Å, none of the Fe1–Fe3 pairs at 2.48 Å, all of the Fe1–Fe1 pairs at 2.48 Å and none of the Fe2–Fe3 pairs at 2.49 Å", "energy_meV_per_magnetic_atom": 34}, {"order": "spins opposed in none of the Co–Fe2 pairs at 2.43 Å, all of the Co–Co pairs at 2.44 Å, none of the Fe1–Fe3 pairs at 2.48 Å, none of the Fe1–Fe1 pairs at 2.48 Å and none of the Fe2–Fe3 pairs at 2.49 Å", "energy_meV_per_magnetic_atom": 46}, {"order": "Co opposed to Fe (spins opposed in all of the Co–Fe2 pairs at 2.43 Å, none of the Co–Co pairs at 2.44 Å, none of the Fe1–Fe3 pairs at 2.48 Å, none of the Fe1–Fe1 pairs at 2.48 Å and none of the Fe2–Fe3 pairs at 2.49 Å)", "energy_meV_per_magnetic_atom": 145}]}, "measured": ["Measured on Fe3Co (phase not stated): saturation magnetisation 2.504 T (298 K).", "Measured on Fe0.75Co0.25 (alloy, Im-3m): saturation moment per atom 2.45 μB (magnetization).", "Measured on Fe3Co (phase not stated): saturation moment per atom 2.5 μB (approximate peak value of Fe-Co alloys near this composition)."], "structure": {"cell": {"a": 2.847, "b": 4.037, "c": 16.075}, "sites": [["Fe", "4g", 0, 0.25, 0.0633], ["Fe", "4g", 0, 0.25, 0.3161], ["Fe", "4g", 0, 0.25, 0.8107], ["Co", "4g", 0, 0.25, 0.5615]], "relaxed_in": "r²SCAN", "starting_structure": "a calculated one from the Alexandria database"}, "ground_state": {"method": "r²SCAN", "program": "dft", "energy_above_hull_meV_per_atom": 88}, "notes_on_the_results": {"notes": ["By their coarse meshes of k-points, the list's energies can be several meV off.", "The polarisation is averaged over about 0.1 eV, and is negative since it favours the minority spin.", "Another structure of this formula, one from the Materials Project in space group P4/mmm, lies 83 meV per atom below the crystal.", "This is the lowest state found from 46 collinear starts. The list's distances and energies, per Fe or Co atom, are from rougher runs with fewer k-points, on the structure relaxed from parallel spins. With the two compared states relaxed and with the full k-points, the best other state lies 35 meV per Fe or Co atom higher. The list leaves out further states, from +79 up."]}}